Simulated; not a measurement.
{"formula": "Ba4PdP2", "space_group": "I-42d", "property": "band gap under pressure", "method": {"name": "r²SCAN+rVV10, from cells of slightly less and more volume with the shape and atoms relaxed, at 0 K", "program": "dft", "known_error": "In our tests of r²SCAN on nine mostly stiff crystals without moments, the gap's dE/d ln V was on average 1.0 eV from the measured one and its dE/dP 7 meV per GPa, though a soft crystal's error per GPa can be many times that."}, "caution": "The crystal's structure or ground state is in some doubt; see the notes after the results.", "values": {"gap_slope_with_pressure_meV_per_GPa": -47.1, "gap_slope_with_log_volume_eV": 1.6, "least_direct_gap_slope_with_log_volume_eV": 1.62, "hydrostatic_bulk_modulus_GPa": 34.0}, "structure": {"cell": {"a": 9.713, "c": 9.706}, "sites": [["Ba", "16e", 0.0712, 0.1804, 0.3112], ["Pd", "4a", 0, 0, 0], ["P", "8d", 0.3744, 0.25, 0.125]], "relaxed_in": "r²SCAN+rVV10", "starting_structure": "a calculated one from the Alexandria database"}, "ground_state": {"method": "r²SCAN+rVV10", "program": "dft", "energy_above_hull_meV_per_atom": 0, "band_gap_eV": 0.77, "magnetic_order": "none"}, "notes_on_the_results": {"notes": ["With 2% less and more volume (steps of 0.02 in ln V), and the shape and atoms relaxed, the pressure changes by +0.71 and −0.65 GPa, which is a bulk modulus of 34.0 GPa. Each 1% of volume changes a by 0.32% and c by 0.36%.", "The r²SCAN+rVV10 gap changes by −33 meV when squeezed and by +31 meV when stretched, so dE/d ln V is 1.60 eV and dE/dP is −47.1 meV per GPa.", "The gap stays direct, so the least direct gap has nearly the same slope.", "The remaining notes are on the crystal's structure and ground state.", "At its size, the gap in r²SCAN+rVV10 is typically 20 to 40% too narrow, by our tests, and can be under half the real one."]}, "run_times": {"this_property": ["r²SCAN+rVV10 relaxation in a fixed cell, 5 runs (14 atoms, 5×5×5 k-mesh): from 13 s (1 step) to 34 s (4 steps) on 16 vCPUs (AMD EPYC), summing to 1.8 min.", "r²SCAN+rVV10 single point with band energies, 3 runs (14 atoms, bands at 30 k-points): from 9 s (3×3×3 k-mesh) to 15 s (4×4×4 k-mesh) on 16 vCPUs (AMD EPYC), summing to 38 s.", "Together these used 39 vCPU-minutes."]}}